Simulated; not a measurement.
{"formula": "CaCO3", "space_group": "R-3c", "property": "relaxed structure and ground state", "method": {"name": "r²SCAN0", "program": "dft", "in_general": "The crystal is relaxed with density functional theory in a plane-wave PAW code, using r²SCAN0, a hybrid of r²SCAN with a quarter of exact exchange, with spin. DFT starts from a learned potential's guess (PET-MAD or PET-OMat) where that lies near the starting structure, and from the starting structure too where the guess goes far. A few collinear magnetic orders are tried wherever a moment survives, and the relaxation keeps the starting symmetry unless such an order lowers it. All this is at 0 K, for perfectly ordered crystals, without zero-point energy, spin–orbit coupling, a Hubbard U or long-range dispersion forces. Here r²SCAN relaxes each crystal first and searches its magnetic orders. r²SCAN0 then relaxes it again on a coarser k-mesh, and its energy is corrected to the usual mesh by the change that r²SCAN shows between the two. In HSE06, where we tested it, that leaves an error of about 2 meV per atom in an insulator, and up to 20 in a metal. Where both functionals give a crystal no moments and a gap of over 0.15 eV, and r²SCAN shows that the coarser mesh displaces its structure, that is corrected in the same way."}, "values": {"volume_Å3_per_atom": 12.14, "density_g_per_cm3": 2.74, "formation_energy_eV_per_atom": -2.467, "band_gap_eV": 8.38, "least_direct_gap_eV": 8.66, "magnetic_order": "none"}, "structure": {"cell": {"a": 4.98, "c": 16.955}, "sites": [["Ca", "6b", 0, 0, 0], ["C", "6a", 0, 0, 0.25], ["O", "18e", 0.2561, 0, 0.25]], "relaxed_in": "r²SCAN0", "starting_structure": "a measured one from the Crystallography Open Database", "before_relaxation": {"space_group": "R-3c", "cell": {"a": 4.988, "c": 17.061}, "sites": [["Ca", "6b", 0, 0, 0], ["C", "6a", 0, 0, 0.25], ["O", "18e", 0.2567, 0, 0.25]]}}, "measured": ["Measured at 297 K: a = 4.988 Å and c = 17.061 Å (Markgraf and Reeder, American Mineralogist 70, 590, 1985; COD 9000965). The relaxed volume is 0.9% smaller. In the measured cell, the relaxed fractional coordinates put every atom within 0.01 Å of its measured place."], "notes_on_the_results": {"notes": ["Relaxed CaCO₃: space group R-3c, 10 atoms in the primitive cell, 12.14 Å³ per atom, 2.74 g/cm³", "Neighbours: Ca has 6 O at 2.35 Å [CaO₆ octahedron]. C has 3 O at 1.28 Å. O has 1 C at 1.28 Å and 2 Ca at 2.35 Å.", "Formation energy: −2.467 eV per atom, from fcc Ca (space group Fm-3m), graphite (space group P6_3/mmc) and O₂ molecules.", "Magnetism: no moments.", "r²SCAN had relaxed the crystal to 12.26 Å³ per atom.", "Band gap (r²SCAN0): 8.38 eV, indirect, from the zone-boundary point k = (0, 0.5, 1) to a point near k = (0, 0, 0.82). The least direct gap is 8.66 eV, at the zone-boundary point k = (0, 0.5, 1). On this structure r²SCAN's gap is 5.86 eV, from the zone-boundary point k = (0, 0.5, 1) to a point near k = (0, 0, 1.2), and its least direct gap is 6.00 eV. Here k is in the reciprocal axes of the conventional cell."]}, "run_times": {"this_calculation": ["r²SCAN single point, 4 runs (10 atoms): from 2 s (25 k-points) to 8 s (108 k-points, spin-polarised) on 4 vCPUs (AMD EPYC), summing to 19 s.", "r²SCAN relaxation (10 atoms, 108 k-points, 4 steps): 7 s on 4 vCPUs (AMD EPYC).", "r²SCAN0 relaxation (10 atoms, 25 k-points, 4 steps): 38 s on 16 vCPUs (AMD EPYC).", "r²SCAN single point with band energies, 2 runs (10 atoms, 108 k-points): 4 s (bands at 12 k-points) and 5 s (bands at 68 k-points) on 4 vCPUs (AMD EPYC).", "r²SCAN0 single point with band energies (10 atoms, 50 k-points, bands at 4 k-points): 12 s on 16 vCPUs (AMD EPYC).", "Together these used 16 vCPU-minutes."]}}